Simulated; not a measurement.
{"formula": "RbLaHgSe3", "space_group": "Cmcm", "property": "spin–orbit splittings at the band edges", "method": {"name": "r²SCAN with spin–orbit coupling", "program": "dft", "known_error": "In our tests on 11 semiconductors with no atom heavier than tellurium, r²SCAN's split-off energies were typically 5% under the measured ones (in Carrier and Wei, arXiv:cond-mat/0403409), while its gaps are usually too narrow, and its spin splittings have had only one test against measurement (Sakano et al., arXiv:1205.3005)."}, "notes": ["The bands, and so the gap, were made self-consistent with spin–orbit coupling, with no atom moved.", "The crystal has an inversion, which with time reversal keeps every level twofold, so no band's spins are split.", "The remaining notes are on the crystal's structure and ground state.", "The gap in r²SCAN+rVV10 is typically 20 to 30% too narrow, by our tests.", "With spin–orbit coupling a gap in r²SCAN+rVV10 is usually too narrow, so it needn't be nearer the real one than the gap without."], "structure": {"cell": {"a": 4.405, "b": 14.94, "c": 11.417}, "sites": [["Rb", "4c", 0, 0.2543, 0.25], ["La", "4a", 0, 0, 0], ["Hg", "4c", 0, 0.5433, 0.25], ["Se", "4c", 0, 0.9309, 0.25], ["Se", "8f", 0, 0.367, 0.5539]], "relaxed_in": "r²SCAN+rVV10", "starting_structure": "a calculated one from the Alexandria database"}, "values": {"r²SCAN_gap_without_the_coupling_eV": 1.77, "r²SCAN_gap_with_the_coupling_eV": 1.65, "valence_top_at": "Γ", "conduction_bottom_at": "Γ", "valence_spin_splitting_meV": 0, "valence_spin_splitting_coefficient_α_eV_Å": 0, "conduction_spin_splitting_meV": 0, "conduction_spin_splitting_coefficient_α_eV_Å": 0}, "ground_state": {"method": "r²SCAN+rVV10", "program": "dft", "energy_above_hull_meV_per_atom": 0, "magnetic_order": "none"}, "notes_on_the_results": {"notes": ["Without the coupling, neither edge is a threefold level that lies clear of the other bands, so no split-off energy is given."]}, "run_times": {"this_property": ["r²SCAN single point, 2 runs (12 atoms): 17 s (24 k-points) and 42 s (120 k-points) on 4 vCPUs (Intel Xeon).", "r²SCAN single point with band energies (12 atoms, 24 k-points, bands at 56 k-points): 13 s on 16 vCPUs (Intel Xeon).", "r²SCAN single point with band energies (12 atoms, 24 k-points, bands at 4 k-points): 24 s on 4 vCPUs (Intel Xeon).", "r²SCAN+SOC single point with band energies (12 atoms, 24 k-points, with a search for the band edges over many further k-points): 12 s on 16 vCPUs (AMD EPYC).", "Together these used 12 vCPU-minutes."]}}